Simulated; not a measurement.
{"material": "amorphous Fe₆₉P₁₇Ti₁₄", "nominal_atomic_percent": {"Fe": 69.0, "P": 17.0, "Ti": 14.0}, "how_its_cells_were_made": "The learned potential PET-OMat-S 1.0 cooled 4 melts of about 100 atoms (starting temperature 1600 to 1700 K) at 18 to 19 K/ps, with its pressure corrected to DFT's, to 45% of their starting temperature, and then to 300 K in a few ps. VASP, in r²SCAN at one k-point, with collinear spin from a ferromagnetic start, then relaxed each glass's atoms and volume at 0 K. So fast a quench leaves more disorder than a real glass has, and the composition may really crystallise or unmix.", "cell": "Number 4 of 4. One cell's values scatter about the glass's.", "atoms_in_the_cell": {"Fe": 71, "P": 18, "Ti": 14}, "structure": {"method": "A learned potential's quench, relaxed in r²SCAN by VASP.", "cubic_cell_side_angstrom": 10.895, "positions_angstrom": {"Fe": [[4.07, 0.22, 10.39], [4.21, 9.59, 6.08], [9.58, 5.13, 8.42], [5.07, 0.24, 7.79], [3.07, 9.89, 8.3], [2.43, 0.08, 1.95], [3.92, 1.68, 3.07], [9.04, 1.1, 7.03], [1.89, 10.22, 10.48], [6.48, 1.38, 3.44], [9.93, 3.8, 10.48], [2.93, 4.92, 7.33], [5.57, 8.45, 7.68], [6.71, 2.5, 6.05], [1.52, 8.86, 6.4], [0.47, 7.09, 2.27], [1.58, 2.32, 2.61], [8.91, 7.53, 9.52], [2.37, 6.07, 9.5], [9.64, 4.89, 4.21], [3.67, 4.25, 10.47], [7.78, 9.52, 10.74], [5.14, 3.31, 4.29], [0.07, 0.51, 3.27], [4.93, 6.6, 6.25], [7.52, 6.87, 7.66], [5.48, 5.72, 0.55], [9.8, 10.07, 5.69], [3.47, 5.19, 4.81], [7.63, 3.56, 3.62], [10.32, 9.47, 10.13], [3.21, 8.01, 4.65], [3.2, 7.51, 7.61], [7.06, 10.11, 2.19], [2.96, 8.62, 2.0], [0.4, 9.59, 1.56], [10.05, 8.19, 7.43], [1.47, 3.82, 9.44], [1.15, 4.22, 0.88], [6.46, 7.63, 9.9], [7.78, 5.49, 10.1], [0.01, 7.25, 5.01], [5.26, 2.85, 1.19], [4.92, 9.93, 3.5], [6.95, 4.58, 7.65], [0.23, 1.82, 6.25], [4.72, 1.11, 5.42], [9.74, 5.26, 1.61], [2.37, 1.38, 9.11], [9.26, 10.83, 1.2], [8.33, 8.15, 5.63], [9.12, 8.0, 1.16], [0.67, 6.31, 7.69], [1.04, 4.76, 3.31], [2.67, 0.75, 6.77], [1.1, 9.19, 3.85], [9.54, 9.12, 3.43], [1.19, 8.35, 8.86], [2.92, 2.11, 0.54], [0.34, 10.7, 8.07], [7.57, 5.95, 2.22], [0.76, 4.59, 5.99], [7.57, 3.78, 1.03], [2.88, 10.75, 4.37], [5.14, 9.32, 0.87], [9.18, 0.65, 9.4], [7.32, 8.11, 3.45], [2.75, 6.18, 0.9], [8.9, 1.92, 4.76], [10.61, 2.54, 8.43], [8.07, 2.94, 8.97]], "P": [[7.04, 1.18, 7.93], [5.86, 4.68, 2.67], [8.75, 1.96, 0.27], [2.58, 6.49, 3.11], [6.74, 7.78, 1.23], [9.32, 6.07, 6.32], [6.01, 3.76, 10.02], [5.83, 8.27, 5.08], [5.13, 0.57, 1.59], [5.68, 9.75, 9.53], [8.62, 0.32, 3.34], [1.91, 2.86, 7.43], [5.02, 4.26, 6.38], [9.29, 6.89, 3.32], [1.44, 8.03, 0.25], [0.08, 2.95, 4.38], [0.99, 10.84, 5.51], [2.05, 6.54, 5.9]], "Ti": [[3.45, 4.2, 2.36], [9.05, 3.63, 6.44], [7.93, 9.62, 8.18], [7.01, 5.66, 5.05], [0.42, 1.32, 0.06], [10.83, 6.24, 10.39], [3.75, 8.13, 10.13], [4.97, 7.02, 2.92], [4.56, 2.69, 8.28], [2.6, 2.8, 5.01], [5.05, 5.84, 8.76], [6.58, 1.06, 10.45], [7.04, 10.58, 5.42], [9.83, 2.75, 2.27]]}}, "density": {"method": "The volume that VASP's r²SCAN gave after the learned potential's quench.", "known_error": "Against 31 measured amorphous metals it was 3% high on average, and its root-mean-square error in a change was 9%.", "g_per_cm3": 6.67}}